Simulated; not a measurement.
{"formula": "YFe2", "space_group": "Fd-3m", "property": "relaxed structure and ground state", "method": {"name": "PBE0", "program": "dft", "in_general": "The crystal is relaxed with density functional theory in a plane-wave PAW code, using PBE0, a hybrid functional with a quarter of exact exchange, with spin. DFT starts from a learned potential's guess (PET-MAD or PET-OMat) where that lies near the starting structure, and from the starting structure too where the guess goes far. A few collinear magnetic orders are tried wherever a moment survives, and the relaxation keeps the starting symmetry unless such an order lowers it. All this is at 0 K, for perfectly ordered crystals, without zero-point energy, spin–orbit coupling, a Hubbard U or long-range dispersion forces. Here r²SCAN relaxes each crystal first and searches its magnetic orders. PBE0 then relaxes it again on a coarser k-mesh, and its energy is corrected to the usual mesh by the change that r²SCAN shows between the two. In HSE06, where we tested it, that leaves an error of about 2 meV per atom in an insulator, and up to 20 in a metal. Where both functionals give a crystal no moments and a gap of over 0.15 eV, and r²SCAN shows that the coarser mesh displaces its structure, that is corrected in the same way.", "caveats": ["In a magnetic alloy or element, PBE0 has several states of the d orbitals, and one of lower symmetry may lie below this one. In our tests in HSE06 one did in four of eight such metals, by 0.04 to 0.21 eV per atom. Opposed spins can themselves lower the symmetry and reach such a state, so the difference between the two orders may be off by as much."]}, "notes": ["In a magnetic alloy or element, PBE0 has several states of the d orbitals, and one of lower symmetry may lie below this one. In our tests in HSE06 one did in four of eight such metals, by 0.04 to 0.21 eV per atom. Opposed spins can themselves lower the symmetry and reach such a state, so the difference between the two orders may be off by as much.", "PBE0 began from r²SCAN's result, and ran on a coarser k-mesh. Its energy is corrected to the usual mesh by the change that r²SCAN shows between the two, which in a metal leaves it uncertain by 5 to 20 meV per atom."], "values": {"volume_Å3_per_atom": 17.77, "density_g_per_cm3": 6.25, "formation_energy_eV_per_atom": 0.108, "band_gap_eV": 0.0, "magnetic_order": "ferrimagnetic", "net_spin_moment_μB_per_formula_unit": 3.84, "largest_atomic_spin_moment_μB": 2.99}, "structure": {"origin_choice": 2, "cell": {"a": 7.527}, "sites": [["Y", "8a", 0.125, 0.125, 0.125], ["Fe", "16d", 0.5, 0.5, 0.5]], "relaxed_in": "PBE0", "starting_structure": "a calculated one from the Materials Project", "before_relaxation": {"space_group": "Fd-3m", "origin_choice": 2, "cell": {"a": 7.349}, "sites": [["Y", "8a", 0.125, 0.125, 0.125], ["Fe", "16d", 0.5, 0.5, 0.5]]}}, "notes_on_the_results": {"notes": ["Relaxed YFe₂: space group Fd-3m, 6 atoms in the primitive cell, 17.77 Å³ per atom, 6.25 g/cm³", "Neighbours: Y has 12 Fe at 3.12 Å and 4 Y at 3.26 Å. Fe has 6 Fe at 2.66 Å and 6 Y at 3.12 Å [icosahedron].", "Formation energy: 0.108 eV per atom, from hcp Y (space group P6_3/mmc, ferromagnetic in the lowest state that our search found in PBE0, unlike the real metal) and ferromagnetic bcc Fe (space group Im-3m).", "Magnetism: ferrimagnetic, with a net moment of 3.84 μB per formula unit (μ₀M = 0.839 T). The moments within atomic spheres, whose radii are about 0.4 of each atom's shortest bond and so grow with it, are Y −0.74, Fe 2.99 μB. r²SCAN searched the magnetic orders from seven collinear starts, and its best whose large Fe spins aren't parallel was then relaxed in PBE0 too. In PBE0 that lies 33 meV per Fe above the ferrimagnet that is given here, give or take 30 on these k-meshes. In r²SCAN itself, the best order whose large Fe spins aren't parallel lies 81 meV per Fe above the state whose large Fe spins are parallel.", "r²SCAN had relaxed the crystal to 16.62 Å³ per atom.", "Band gap (PBE0): none, so it is a metal."]}, "run_times": {"this_calculation": ["r²SCAN single point, 2 runs (6 atoms, spin-polarised): 6 s (7×7×7 k-mesh, light settings) and 7 s (5×5×5 k-mesh) on 4 vCPUs.", "r²SCAN relaxation, 2 runs (spin-polarised): 8 s (6 atoms, 432 k-points, 6 steps) and 39 s (12 atoms, 196 k-points, 7 steps) on 4 vCPUs (AMD EPYC 9R45).", "r²SCAN relaxation (12 atoms, 245 k-points, spin-polarised, 6 steps): 30 s on 16 vCPUs (Intel Xeon).", "r²SCAN single point, 13 runs: from 4 s (6 atoms, 7×7×7 k-mesh, light settings) to 64 s (12 atoms, 500 k-points, spin-polarised) on 4 vCPUs, summing to 3.4 min.", "r²SCAN single point (12 atoms, 500 k-points, spin-polarised): 39 s on 16 vCPUs (Intel Xeon).", "PBE0 single point, 4 runs (spin-polarised): from 47 s (6 atoms, 128 k-points) to 16 min (12 atoms, 64 k-points) on 16 vCPUs, summing to 35 min.", "PBE0 relaxation, 2 runs (spin-polarised): 97 s (6 atoms, 128 k-points, 4 steps) and 31 min (12 atoms, 64 k-points, 7 steps) on 16 vCPUs (AMD EPYC).", "Together these used 19 vCPU-hours."]}}